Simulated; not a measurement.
{"property": "adsorption energy beyond DFT", "adsorbate": "HCl", "adsorbate_name": "hydrogen chloride", "adsorbate_formula": "HCl", "surface": "bare θ-TaN(0001), ending in Ta", "series": ["Adsorption of the hydrides of Si, P, S and Cl on bare θ-TaN(0001), ending in Ta, changing the element", "Adsorption of the hydrogen halides on bare θ-TaN(0001), ending in Ta, changing the halogen", "Adsorption of chlorinating gases on bare θ-TaN(0001), ending in Ta, changing the gas", "Adsorption of HCl on the bare close-packed faces of TiN, TaN and WC, changing the compound"], "definition": "The energy of the slab with one adsorbate, less those of the relaxed clean slab and the free adsorbate, so that a negative one means binding. It has no zero-point, thermal or spin–orbit term.", "slab": "The slab was cut from the bulk crystal, with 7 atomic layers, and Ta outermost on both sides. The lowest 3 are held at the bulk's places. Its cell has 48 Ta and 36 N, and one adsorbate on one side, which is 1.12 per nm².", "structures": "A value beyond DFT is from single points on r²SCAN+rVV10's lattice and structures, and not at its own minimum. The structure with the adsorbate is the lowest found in which it stays whole, from poses that learned potentials proposed. Its Cl is bonded to 1 Ta of the surface.", "methods": {"RPA": "Exact exchange and the RPA's correlation on PBEsol's orbitals, with PAW, cutoffs of 570 eV for the orbitals and 200 eV for the response, and the DFT code's own corrections for that cutoff and for the mesh. It takes the whole slab, without spin, in a cell 24 Å high, with a shifted 2×2 mesh, and the free adsorbate in a box. The slab has Fermi–Dirac smearing of 0.1 eV.", "the functionals": "Plane-wave PAW DFT, with a dipole correction and Gaussian smearing of 0.2 eV, extrapolated to none. r²SCAN+rVV10 relaxed the slabs at a cutoff of 570 eV with a shifted 2×2 mesh, and their energies are single points with a shifted 3×3 mesh. rev-vdW-DF2, vdW-DF2 and RPBE each relaxed the lowest structure and its references again, with no search of its own (so a looser form may be lower in it) and with the slab scaled to its own lattice, at 510 eV (570 for vdW-DF2). The free adsorbate is in a box, at Γ with 0.01 eV of smearing. The DFT code's cutoffs are the middle of a smooth edge, and its single points have its search for lower electronic states. The slab's runs have no spin."}, "known_errors": {"beyond DFT": "This sort of face and adsorbate is unchecked against measurements. In tests of convergence alone, a finer mesh or a higher response cutoff moved the RPA by 0.01 eV (1%) on average.", "the functionals": "Against 5 measured energies of small molecules on RuO₂, IrO₂ and TiN, r²SCAN+rVV10 failed our check. It missed them by 0.47 eV on average (41% of their mean), mostly binding too strongly. The other methods' errors in the energies were 31% in rev-vdW-DF2, 17% in vdW-DF2 and 36% in RPBE. None of those adsorbates had Cl. Against the RPA on its own structures, on Cu, Ru, Mo and TiN, r²SCAN+rVV10 bound molecules more strongly by 0.42 eV on average (44%, in 38 cases), and atoms and radicals by 0.45 eV (12%, in 17). rev-vdW-DF2 did so by 21% and 13%. In 70 random cases, two searches that were at least as thorough as this one differed by over 0.05 eV in five (by up to 1.2 eV, or about 50%), and in a sixth only one of them found a minimum with the molecule whole. So a lower structure is missed in a few per cent or more. In 25 cases, 1.3 to 2 times the area moved the energy by 0.02 eV on average (1%), and 0.19 at most. On ten metallic faces two more held layers moved CO's and O's energies by 0.06 eV on average (2%), and by 0.13 at most."}, "notes": ["θ-TaN has the structure of WC, and isn't the usual hexagonal phase, ε. Barrier films are mostly cubic or amorphous.", "The energies here count from a higher, metastable form.", "In r²SCAN+rVV10 the search also met a lower product of a reaction, so the whole adsorbate is at best metastable."], "adsorption_energy_eV": {"RPA": -0.18, "r²SCAN+rVV10": -0.4, "rev-vdW-DF2": -0.32, "vdW-DF2": -0.15, "RPBE": 0.05}, "agreement": "The methods disagree on the sign, which isn't negative in RPBE.", "structure": {"about": "In Å, from the slab's nearest atom, with z along the outward normal.", "cell_ang": [[10.15, 0.0, 0.0], [-5.075, 8.79, 0.0], [0.0, 0.0, 26.0]], "adsorbate": ["Cl 0.11 0.20 2.64", "H -0.49 -0.86 3.10"], "nearest_atoms_of_the_slab": ["Ta 0.00 0.00 0.00", "Ta -2.55 -1.47 -0.07", "Ta 0.01 -2.94 -0.07", "Ta 2.55 1.49 -0.07", "Ta 0.01 2.95 -0.07", "Ta 2.55 -1.48 -0.07", "Ta -2.55 1.47 -0.07", "N 0.85 1.47 -1.52", "N 0.85 -1.46 -1.52", "N -1.68 0.00 -1.52"]}, "run_times": ["the RPA on PBEsol's orbitals, in the DFT code, 2 runs (84 to 86 atoms): 166 to 173 s each on one H100.", "the RPA on PBEsol's orbitals, in the DFT code (2 atoms): 21 s on one H200."]}